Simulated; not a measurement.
{"formula": "LaHfF7", "space_group": "P2_1", "property": "piezoelectric response", "method": {"name": "r²SCAN, from the Berry phases and stresses of strained cells, the Born charges and the vibrations at Γ, at 0 K", "program": "dft", "known_error": "In our tests of r²SCAN on three crystals like wurtzite, d₃₃ was 2 to 20% from the measured one, and a soft crystal's coefficients, or those whose electrons' and atoms' parts largely cancel, can be much further off."}, "notes": ["The coefficients are the independent ones of one domain, in Voigt's notation, with x along a and y in the plane of a and b. e is for a held strain, and d for a free crystal. Both change sign in the inverted crystal.", "The values leave out spin–orbit coupling.", "The remaining notes are on the crystal's structure and ground state.", "The gap of a halide in r²SCAN is typically 25 to 35% too narrow, by our tests."], "caution": "Some of these results are doubtful; see the notes after them.", "structure": {"cell": {"a": 6.344, "b": 5.887, "c": 8.525, "beta": 102.42}, "sites": [["La", "2a", 0.159, 0, 0.1879], ["Hf", "2a", 0.3097, 0.0101, 0.7233], ["F", "2a", 0.0704, 0.7851, 0.7126], ["F", "2a", 0.063, 0.6757, 0.0294], ["F", "2a", 0.1035, 0.2719, 0.7071], ["F", "2a", 0.2638, 0.0006, 0.4841], ["F", "2a", 0.3539, 0.0195, 0.9629], ["F", "2a", 0.4584, 0.7428, 0.2702], ["F", "2a", 0.459, 0.2719, 0.257]], "relaxed_in": "r²SCAN", "starting_structure": "a calculated one from the Materials Project"}, "values": {"largest_longitudinal_e_C_per_m2": 0.26, "largest_longitudinal_d_pC_per_N": 8.4, "largest_shear_d_pC_per_N": null, "size_of_hydrostatic_d_pC_per_N": 5.3, "largest_longitudinal_g_mV_m_per_N": 115, "largest_thickness_coupling_k2_percent": 1.7, "largest_shear_thickness_coupling_k2_percent": 1.0, "largest_clamped_film_e31f_C_per_m2": 0.12, "largest_harvesting_figure_GPa": 0.21, "e_C_per_m2": {"e14": 0.03, "e16": -0.16, "e21": -0.14, "e22": -0.25, "e23": -0.09, "e25": 0.01, "e34": -0.01, "e36": -0.04}, "d_pC_per_N": null, "elastic_constants_GPa": {"C11": 80.3, "C12": 48.8, "C13": 26.2, "C22": 51.1, "C23": 16.1, "C33": 113, "C44": 17.9, "C55": 18.0, "C66": 62.5, "C15": 5.1, "C25": 8.4, "C35": -6.9, "C46": 2.0}}, "ground_state": {"method": "r²SCAN", "program": "dft", "energy_above_hull_meV_per_atom": 27, "magnetic_order": "none"}, "notes_on_the_results": {"notes": ["Strain coefficients, for a free crystal, as calculated but too unsure to count: d₁₄ = 2.0, d₁₆ = −2.5, d₂₁ = 3.1, d₂₂ = −8.4, d₂₃ = −0.1, d₂₅ = 3.4, d₃₄ = −0.5 and d₃₆ = −0.6 pC/N.", "The longitudinal e is largest in size along (x, y, z) = (0.51, 0.86, 0.00), at −0.26 C/m². Of that, +0.02 comes from the electrons with the atoms held, and −0.28 from the atoms' shifts.", "A plate's most nearly longitudinal thickness vibration has a coupling k² of up to 1.7%, with the plate's normal along b. Along it, the static permittivity with the cell held is 8.0, and the stiffness against stretching is 51 GPa. A shear thickness vibration's k² is up to 1.0%, with the normal along (x, y, z) = (−0.16, 0.99, 0.03). Its motion is along (x, y, z) = (0.59, 0.81, 0.03), with an e of 0.17 C/m² in size and a stiffness at zero field of 39.4 GPa. The static permittivity along that normal is 8.0.", "In a film that its substrate holds in the plane, the transverse coefficient e₃₁,f, which is the charge on its faces for a stretch in the plane, is up to 0.12 C/m² in size, with the film's normal along (x, y, z) = (0.76, 0.65, 0.10). With that normal, e₃₁,f is −0.12 C/m² for a stretch along (x, y, z) = (−0.63, 0.76, −0.16), against −0.05 for one across that. Of the −0.12, +0.04 comes from the electrons with the atoms held, and −0.16 from the atoms' shifts, to which the vibration at 186 cm⁻¹ (78% F and 22% La, by kinetic energy) gives −0.13. The harvesting figure e₃₁,f²/ε is up to 0.21 GPa, with the normal along (x, y, z) = (0.61, 0.65, 0.45), where the film's relative permittivity is 7.6.", "The strain coefficients d are too unsure to count one by one, since together they would change by more than a quarter with C₁₁, C₂₂, … C₆₆ each 1 GPa stiffer and the vibrations stiffer by their likely error. Most of that change comes from the vibrations, the lowest of which is at 34 cm⁻¹. So stiffened, the largest shear coefficient would be 6.8 pC/N. The largest longitudinal d is less sensitive, and is 8.4 pC/N in size, with the field along b. A plate's largest voltage coefficient g is less sensitive, and is 115 mV m/N in size, with the field along b. The hydrostatic coefficient, which is the polarisation that an equal pressure on all sides gives, is less sensitive, and is 5.3 pC/N in size. The least principal strain coefficient for a field along the polar axis is too unsure to count as a result, since a small error in the forces would change it by more than a quarter.", "Those oversensitive figures came out as follows: the largest shear coefficient 9.2 pC/N and the least principal strain coefficient −3.9 pC/N."]}, "run_times": {"this_property": ["r²SCAN DFPT Γ-point phonons, permittivity and Born charges with their ground state (18 atoms, 36 k-points, further k-points of its own for the field's response): 44 s on 16 vCPUs (AMD EPYC).", "r²SCAN single point with Berry-phase polarisation, 5 runs (18 atoms, 60 k-points): 22 to 51 s each on 4 vCPUs, summing to 3.0 min.", "r²SCAN single point with Berry-phase polarisation, 4 runs (18 atoms, 60 k-points): 15 to 22 s each on 16 vCPUs (Intel Xeon), summing to 78 s.", "Together these used 44 vCPU-minutes."]}}